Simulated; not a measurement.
{"material": "I4/mmm In(001) on P-31m CaSb₂O₆(10-12)", "family": "metals on semiconductors and insulators", "design": {"substrate": "CaSb2O6", "film": "In", "fit": 1}, "method": "One abrupt interface between two stoichiometric slabs in vacuum, at 0 K, with the film strained to the substrate. Indices are on the axes of each space group's standard setting. Each crystal was relaxed beforehand in r²SCAN+rVV10 in VASP. The learned potential PET-MAD ranked its faces and endings, and with D3 chose the arrangement, and but for magnetic metals and some other magnets set the film's thinning and inner displacements and each slab's far face, which DFT holds as they are. r²SCAN+rVV10 in our DFT code (PAW, 480 eV, dipole correction) relaxed up to 6 Å on each side of the interface, and the same atoms of each slab alone, for up to three pairs of endings. The values are those of the pair with the highest work of separation less the cost of its two cuts, which is the potential's less what the bare slabs gain in DFT. Band edges are those of the unstrained bulk crystals in HSE06, plus any spin–orbit shift from r²SCAN in VASP, lined up by the atoms' potentials in each slab's middle, and followed to the interface along any field there.", "check_against_measurements": {"summary": "The barriers were compared with published measurements on 249 pairs, whatever face was measured and with a pair's two barriers related by its measured gap, and were 0.45 eV off for electrons and 0.53 for holes (root mean square), with the largest misses on wide gaps. Their differences between two substrates under one metal beat predicting none, though for electrons only narrowly without the gaps of over 5 eV, but those between two metals on one substrate didn't: they were 0.44 eV off against 0.38, though 70% of those measured at 0.2 eV or more had the right sign. The works were compared with those of 62 pairs, mostly from liquid drops on ceramics or glass and then raised by 28% (the median by which the solid metals' calculated surface energies exceed their liquids' measured surface tensions), and were 0.76 J/m² too high on average, most of all on nitrides, SiC and diamond, and their differences were worse than predicting none (1.04 against 0.54 J/m²). The dipole is unchecked. Where two metals' barriers were calculated to differ by 0.65 eV or more, the measured difference was typically a third of that, so a ranking of metals is the calculation's, and may not hold in real contacts. The 25 electron barriers that were calculated at 0.6 eV or less, with 1.5 eV or more for holes, were 0.5 eV too low on average. About a fifth of the library was added after this comparison: most of its magnets, ordered alloys and semimetals, every crystal of over 24 atoms, and those with Pr, Nd or a noble gas. Eleven electron barriers with those metals, seven of them Cr's, were then 0.77 eV off, or 0.43 without Cr on BN, which was 2.2 eV too low. Three more were stopped unfinished.", "properties": {"electron barrier": {"bar": "missed, with an error in a change of substrate of 0.63 eV, against a bar of 0.40 and 1.31 for predicting no change", "least_change_taken_as_resolved": "0.65 eV"}, "hole barrier": {"bar": "missed, with an error in a change of substrate of 0.80 eV, against a bar of 0.40 and 1.71 for predicting no change", "least_change_taken_as_resolved": "0.8 eV"}}, "failed": {"a barrier's change between two metals on one substrate": "an error of 0.44 eV, against a bar of 0.40 and 0.38 for predicting no change", "work of separation": "an error in a change of 1.04 J/m², against a bar of 0.45 and 0.54 for predicting no change"}}, "warnings": ["Nothing tests how far the two crystals would react in time, or whether this interface could be grown. Other faces, endings or oxygen contents can give very different values."], "caution": "Some of these results are doubtful; see the notes after them.", "substrate": {"formula": "CaSb2O6", "space_group": "P-31m", "face": "(10-12)", "cells_in_the_ending": 1, "outer_planes_before_relaxing": "SbO, O₂ at 0.7 Å, CaO at 1.0 Å, O at 1.4 Å (the cut goes through a plane of SbO₂, and leaves it partly filled, with SbO)", "on_the_relaxed_bare_face": "each element's outermost atom lies at a depth of 0.0 Å for O, 0.8 Å for Sb and 1.2 Å for Ca", "hse06_gap_eV": 4.8, "r2scan_rvv10_gap_without_spin_orbit_coupling_eV": 3.64, "spin_orbit_coupling_included": true, "bare_ionisation_energy_eV": 8.83, "bare_electron_affinity_eV": 4.03}, "film": {"formula": "In", "space_group": "I4/mmm", "face": "(001)", "cells_in_the_ending": 1, "outer_planes_before_relaxing": "In, In at 2.4 Å", "note": "The lattice lengths are the unstrained crystal's, and the bare levels the strained film's.", "bare_work_function_eV": 4.15}, "fit": "10 cells of In(001) on 2 of CaSb₂O₆(10-12), with [3-10] along [10-1-1], in 109.0 Å² and 212 atoms; the film is strained by +0.5% and −0.8% in the plane and +0.7% along its normal", "values": {"electron_barrier_eV": 0.5, "hole_barrier_eV": 4.31, "work_of_separation_J_per_m2": 1.23, "shortest_distance_across_A": 2.1, "interface_dipole_eV": -0.37}, "standard_errors": {}, "definitions": {"electron_barrier_eV": "The substrate's conduction edge less the Fermi level.", "hole_barrier_eV": "The Fermi level less the substrate's valence edge.", "work_of_separation_J_per_m2": "The energy to part the interface into two relaxed slabs, with the film still strained.", "shortest_distance_across_A": "The shortest distance between an atom of the substrate and one of the film.", "interface_dipole_eV": "How far joining raises the film's levels against the substrate's, from where a common vacuum level puts them."}, "search": ["the learned potential PET-MAD, with D3's dispersion, relaxed 32 placings, and has a work of separation of 1.28 J/m² for this one", "CaSb₂O₆ ends, before relaxing and in one cell of its face, in SbO, O₂ at 0.7 Å, CaO at 1.0 Å, O at 1.4 Å (the cut goes through a plane of SbO₂, and leaves it partly filled, with SbO)"], "other_endings": [], "bonding": "shortest distance across 2.10 Å (In–O, the film's atom first); contacts within 1.17 times their covalent radii and 0.7 Å of both atoms' shortest: In–O 8.3 per nm² at 2.10–2.41 Å, In–Ca 2.8 per nm² at 3.50–3.62 Å", "structure": {"cell_A": [[0.0, 10.377, 0.0], [-10.506, 0.0, 0.0], [0.0, 0.0, 44.8]], "symbols": "O Sb O O Ca O O Sb O O Sb O O Ca O O Sb O O Sb O O Ca O O Sb O O Sb O O Ca O O Sb O O Sb O O Ca O O Sb O O Sb O O Ca O O Sb O O Sb O O Ca O O Sb O O Sb O O Ca O O Sb O O Sb O O Ca O O Sb O O Sb O O Ca O O Sb O O Sb O O Ca O O Sb O O Sb O O Ca O O Sb O O Sb O O Ca O O Sb O O Sb O O Ca O O Sb O O Sb O O Ca O O Sb O O Sb O O Ca O O Sb O O Sb O O Ca O O Sb O O Sb O O Ca O O Sb O In In In In In In In In In In In In In In In In In In In In In In In In In In In In In In In In In In In In In In In In In In In In In In In In In In", "substrate_atoms": 162, "positions_from_the_learned_potential_A": [[-4.79, 4.65, 6.91], [-4.94, 2.86, 7.68], [-0.46, 1.28, 7.08], [-1.65, 6.51, 7.69], [-0.07, 9.67, 8.1], [-3.26, 2.41, 8.29], [-4.32, 7.49, 8.24], [-0.05, 5.73, 8.52], [-0.67, 3.85, 9.06], [-2.01, 9.0, 9.1], [-2.65, 7.09, 9.28], [-3.63, 5.38, 9.58], [-4.31, 0.02, 10.0], [-2.61, 3.29, 10.2], [-0.99, 6.44, 10.19], [-1.65, 1.06, 10.56], [-2.64, 9.73, 10.86], [-3.34, 7.88, 11.0], [-4.55, 2.53, 11.4], [-5.26, 0.68, 11.63], [-0.97, 9.32, 11.88], [-1.65, 4.02, 12.2], [-0.02, 7.16, 12.27], [-3.59, 0.02, 12.49], [-4.29, 5.05, 12.77], [-0.0, 3.34, 13.07], [-0.69, 1.48, 13.3], [-1.93, 6.52, 13.57], [-2.63, 4.67, 13.8], [-3.59, 2.95, 14.1], [-4.29, 7.99, 14.38], [-2.63, 0.81, 14.53], [-0.97, 4.01, 14.68], [-1.66, 9.04, 14.96], [-2.63, 7.33, 15.26], [-3.32, 5.47, 15.49], [-4.56, 0.13, 15.76], [-5.25, 8.66, 15.99], [-0.97, 6.94, 16.29], [-1.66, 1.6, 16.56], [-0.0, 4.8, 16.72], [-3.59, 7.99, 16.87], [-4.29, 2.66, 17.14], [-0.0, 0.94, 17.45], [-0.69, 9.46, 17.67], [-1.93, 4.12, 17.95], [-2.63, 2.27, 18.17], [-3.59, 0.55, 18.48], [-4.29, 5.59, 18.75], [-2.63, 8.79, 18.9], [-0.97, 1.61, 19.06], [-1.66, 6.64, 19.33], [-2.63, 4.93, 19.63], [-3.32, 3.07, 19.86], [-4.56, 8.11, 20.13], [-5.25, 6.26, 20.36], [-0.97, 4.54, 20.67], [-1.67, 9.59, 20.92], [-10.5, 2.43, 21.01], [-3.59, 5.62, 21.27], [-4.33, 0.29, 21.53], [-0.02, 8.91, 21.79], [-0.71, 7.07, 22.06], [-1.94, 1.75, 22.27], [-2.65, 10.27, 22.49], [-3.63, 8.58, 22.87], [-4.33, 3.28, 23.17], [-2.65, 6.48, 23.37], [-1.01, 9.59, 23.4], [-1.66, 4.3, 23.68], [-2.63, 2.59, 23.91], [-3.27, 0.71, 24.22], [-4.6, 5.75, 24.75], [-5.26, 3.88, 24.86], [-1.0, 2.18, 25.04], [-1.72, 7.28, 25.5], [-5.2, 0.01, 25.19], [-3.54, 3.13, 25.62], [-4.4, 8.44, 25.96], [-0.04, 6.71, 26.29], [-0.79, 4.52, 26.44], [-10.04, 4.65, 6.91], [-10.2, 2.86, 7.68], [-5.71, 1.28, 7.08], [-6.9, 6.51, 7.69], [-5.32, 9.67, 8.1], [-8.51, 2.41, 8.29], [-9.57, 7.49, 8.24], [-5.31, 5.73, 8.52], [-5.93, 3.85, 9.06], [-7.26, 9.0, 9.1], [-7.91, 7.09, 9.28], [-8.89, 5.38, 9.58], [-9.57, 0.02, 10.0], [-7.87, 3.29, 10.2], [-6.24, 6.44, 10.19], [-6.9, 1.06, 10.56], [-7.89, 9.73, 10.86], [-8.6, 7.88, 11.0], [-9.81, 2.53, 11.4], [-0.01, 0.68, 11.63], [-6.22, 9.32, 11.88], [-6.9, 4.02, 12.2], [-5.27, 7.16, 12.27], [-8.85, 0.02, 12.49], [-9.54, 5.05, 12.77], [-5.25, 3.34, 13.07], [-5.95, 1.48, 13.3], [-7.19, 6.52, 13.57], [-7.88, 4.67, 13.8], [-8.85, 2.95, 14.1], [-9.54, 7.99, 14.38], [-7.88, 0.81, 14.53], [-6.22, 4.01, 14.68], [-6.91, 9.04, 14.96], [-7.88, 7.33, 15.26], [-8.57, 5.47, 15.49], [-9.81, 0.13, 15.76], [-10.51, 8.66, 15.99], [-6.22, 6.94, 16.29], [-6.91, 1.6, 16.56], [-5.25, 4.8, 16.72], [-8.85, 7.99, 16.87], [-9.54, 2.66, 17.14], [-5.25, 0.94, 17.45], [-5.95, 9.46, 17.67], [-7.19, 4.12, 17.95], [-7.88, 2.27, 18.17], [-8.85, 0.55, 18.48], [-9.54, 5.59, 18.75], [-7.88, 8.79, 18.9], [-6.22, 1.61, 19.06], [-6.91, 6.64, 19.33], [-7.88, 4.93, 19.63], [-8.57, 3.07, 19.86], [-9.81, 8.11, 20.13], [-10.51, 6.26, 20.36], [-6.22, 4.54, 20.67], [-6.94, 9.6, 20.92], [-5.26, 2.43, 21.02], [-8.84, 5.62, 21.27], [-9.58, 0.29, 21.54], [-5.27, 8.92, 21.78], [-5.95, 7.07, 22.06], [-7.2, 1.76, 22.3], [-7.9, 10.27, 22.5], [-8.88, 8.58, 22.89], [-9.55, 3.24, 23.16], [-7.86, 6.48, 23.37], [-6.27, 9.57, 23.4], [-6.93, 4.31, 23.85], [-7.86, 2.57, 23.98], [-8.53, 0.7, 24.25], [-9.81, 5.79, 24.64], [-0.01, 3.95, 24.74], [-6.21, 2.11, 25.01], [-7.03, 7.28, 25.64], [-10.48, 0.06, 25.19], [-8.86, 3.17, 25.63], [-9.73, 8.54, 26.09], [-5.32, 6.74, 26.36], [-5.94, 4.36, 26.65], [-8.3, 5.8, 37.89], [-6.2, 4.75, 35.52], [-8.3, 5.8, 33.18], [-6.62, 4.65, 30.86], [-8.93, 6.03, 28.83], [-5.15, 6.84, 37.89], [-3.05, 5.79, 35.52], [-5.15, 6.84, 33.18], [-2.78, 5.3, 30.83], [-5.04, 6.9, 29.47], [-1.99, 7.87, 37.89], [-10.4, 6.83, 35.52], [-2.0, 7.88, 33.18], [-1.21, 7.31, 29.42], [-2.58, 8.57, 27.03], [-7.25, 2.68, 37.89], [-5.15, 1.64, 35.52], [-7.25, 2.69, 33.18], [-5.27, 1.72, 30.83], [-7.86, 3.57, 27.57], [-4.1, 3.72, 37.89], [-1.99, 2.68, 35.52], [-4.1, 3.72, 33.18], [-2.07, 2.29, 30.7], [-4.61, 3.87, 28.6], [-0.94, 4.76, 37.89], [-9.35, 3.72, 35.52], [-0.94, 4.76, 33.18], [-9.77, 3.77, 30.69], [-2.02, 3.03, 27.34], [-6.2, 9.95, 37.89], [-4.1, 8.91, 35.52], [-6.2, 9.95, 33.18], [-3.93, 9.16, 30.91], [-6.85, 0.84, 28.19], [-3.04, 0.61, 37.89], [-0.94, 9.94, 35.52], [-3.05, 0.61, 33.18], [-0.69, 9.82, 30.81], [-3.62, 0.61, 28.41], [-10.4, 1.65, 37.89], [-8.3, 0.6, 35.52], [-10.4, 1.65, 33.18], [-8.25, 0.73, 30.89], [-10.25, 1.37, 28.6], [-9.35, 8.91, 37.89], [-7.25, 7.87, 35.52], [-9.35, 8.91, 33.18], [-7.63, 8.07, 30.61], [-7.92, 8.6, 27.19]], "relaxed_positions_A": [[-4.79, 4.65, 6.91], [-4.94, 2.86, 7.68], [-0.46, 1.28, 7.08], [-1.65, 6.51, 7.69], [-0.07, 9.67, 8.1], [-3.26, 2.41, 8.29], [-4.32, 7.49, 8.24], [-0.05, 5.73, 8.52], [-0.67, 3.85, 9.06], [-2.01, 9.0, 9.1], [-2.65, 7.09, 9.28], [-3.63, 5.38, 9.58], [-4.31, 0.02, 10.0], [-2.61, 3.29, 10.2], [-0.99, 6.44, 10.19], [-1.65, 1.06, 10.56], [-2.64, 9.73, 10.86], [-3.34, 7.88, 11.0], [-4.55, 2.53, 11.4], [-5.26, 0.68, 11.63], [-0.97, 9.32, 11.88], [-1.65, 4.02, 12.2], [-0.02, 7.16, 12.27], [-3.59, 0.02, 12.49], [-4.29, 5.05, 12.77], [0.0, 3.34, 13.07], [-0.69, 1.48, 13.3], [-1.93, 6.52, 13.57], [-2.63, 4.67, 13.8], [-3.59, 2.95, 14.1], [-4.29, 7.99, 14.38], [-2.63, 0.81, 14.53], [-0.97, 4.01, 14.68], [-1.66, 9.04, 14.96], [-2.63, 7.33, 15.26], [-3.32, 5.47, 15.49], [-4.56, 0.13, 15.76], [-5.25, 8.66, 15.99], [-0.97, 6.94, 16.29], [-1.66, 1.6, 16.56], [0.0, 4.8, 16.72], [-3.59, 7.99, 16.87], [-4.29, 2.66, 17.14], [0.0, 0.94, 17.45], [-0.69, 9.46, 17.67], [-1.93, 4.12, 17.95], [-2.63, 2.27, 18.17], [-3.59, 0.55, 18.48], [-4.29, 5.59, 18.75], [-2.63, 8.79, 18.9], [-0.97, 1.61, 19.06], [-1.66, 6.64, 19.33], [-2.63, 4.93, 19.63], [-3.32, 3.07, 19.86], [-4.56, 8.11, 20.13], [-5.25, 6.26, 20.36], [-0.97, 4.54, 20.67], [-1.67, 9.58, 20.9], [-10.51, 2.44, 21.08], [-3.59, 5.6, 21.25], [-4.32, 0.27, 21.48], [-0.02, 8.91, 21.8], [-0.7, 7.07, 22.05], [-1.97, 1.75, 22.24], [-2.65, 10.26, 22.47], [-3.61, 8.56, 22.82], [-4.31, 3.25, 23.16], [-2.65, 6.45, 23.42], [-1.0, 9.61, 23.38], [-1.66, 4.28, 23.69], [-2.62, 2.56, 23.93], [-3.3, 0.68, 24.17], [-4.56, 5.7, 24.73], [-5.25, 3.86, 24.84], [-0.96, 2.11, 24.94], [-1.74, 7.27, 25.4], [-5.25, 0.04, 25.22], [-3.56, 3.05, 25.61], [-4.4, 8.46, 25.77], [-0.16, 6.69, 26.38], [-0.82, 4.44, 26.46], [-10.04, 4.65, 6.91], [-10.2, 2.86, 7.68], [-5.71, 1.28, 7.08], [-6.9, 6.51, 7.69], [-5.32, 9.67, 8.1], [-8.51, 2.41, 8.29], [-9.57, 7.49, 8.24], [-5.31, 5.73, 8.52], [-5.93, 3.85, 9.06], [-7.26, 9.0, 9.1], [-7.91, 7.09, 9.28], [-8.89, 5.38, 9.58], [-9.57, 0.02, 10.0], [-7.87, 3.29, 10.2], [-6.24, 6.44, 10.19], [-6.9, 1.06, 10.56], [-7.89, 9.73, 10.86], [-8.6, 7.88, 11.0], [-9.81, 2.53, 11.4], [-0.01, 0.68, 11.63], [-6.22, 9.32, 11.88], [-6.9, 4.02, 12.2], [-5.27, 7.16, 12.27], [-8.85, 0.02, 12.49], [-9.54, 5.05, 12.77], [-5.25, 3.34, 13.07], [-5.95, 1.48, 13.3], [-7.19, 6.52, 13.57], [-7.88, 4.67, 13.8], [-8.85, 2.95, 14.1], [-9.54, 7.99, 14.38], [-7.88, 0.81, 14.53], [-6.22, 4.01, 14.68], [-6.91, 9.04, 14.96], [-7.88, 7.33, 15.26], [-8.57, 5.47, 15.49], [-9.81, 0.13, 15.76], [-10.51, 8.66, 15.99], [-6.22, 6.94, 16.29], [-6.91, 1.6, 16.56], [-5.25, 4.8, 16.72], [-8.85, 7.99, 16.87], [-9.54, 2.66, 17.14], [-5.25, 0.94, 17.45], [-5.95, 9.46, 17.67], [-7.19, 4.12, 17.95], [-7.88, 2.27, 18.17], [-8.85, 0.55, 18.48], [-9.54, 5.59, 18.75], [-7.88, 8.79, 18.9], [-6.22, 1.61, 19.06], [-6.91, 6.64, 19.33], [-7.88, 4.93, 19.63], [-8.57, 3.07, 19.86], [-9.81, 8.11, 20.13], [-10.51, 6.26, 20.36], [-6.22, 4.54, 20.67], [-6.92, 9.59, 20.89], [-5.24, 2.44, 21.08], [-8.84, 5.61, 21.25], [-9.58, 0.27, 21.48], [-5.27, 8.91, 21.79], [-5.96, 7.07, 22.05], [-7.22, 1.77, 22.23], [-7.9, 10.28, 22.47], [-8.87, 8.58, 22.85], [-9.54, 3.28, 23.13], [-7.88, 6.48, 23.48], [-6.26, 9.6, 23.37], [-6.91, 4.3, 23.79], [-7.87, 2.58, 23.93], [-8.53, 0.7, 24.17], [-9.82, 5.74, 24.75], [-0.02, 3.91, 24.77], [-6.23, 2.09, 24.93], [-6.93, 7.24, 25.51], [-10.42, 0.01, 25.24], [-8.86, 3.08, 25.59], [-9.68, 8.42, 25.98], [-5.22, 6.77, 26.33], [-5.99, 4.24, 26.61], [-8.64, 6.28, 37.91], [-6.54, 5.24, 35.54], [-8.64, 6.28, 33.2], [-6.31, 5.15, 30.95], [-8.34, 5.86, 28.77], [-5.49, 7.32, 37.91], [-3.38, 6.28, 35.54], [-5.49, 7.32, 33.2], [-2.82, 4.96, 30.68], [-2.68, 7.36, 29.2], [-2.33, 8.36, 37.91], [-10.74, 7.31, 35.54], [-2.33, 8.36, 33.2], [0.03, 6.7, 30.74], [-2.54, 8.85, 26.74], [-7.59, 3.17, 37.91], [-5.49, 2.12, 35.54], [-7.59, 3.17, 33.2], [-5.45, 1.94, 30.9], [-7.83, 3.24, 27.55], [-4.43, 4.21, 37.91], [-2.33, 3.16, 35.54], [-4.44, 4.21, 33.2], [-2.08, 2.09, 30.65], [-4.82, 3.93, 28.56], [-1.28, 5.24, 37.91], [-9.69, 4.2, 35.54], [-1.28, 5.25, 33.2], [-9.71, 3.67, 30.61], [-2.15, 3.21, 27.56], [-6.54, 10.43, 37.91], [-4.44, 9.39, 35.54], [-6.54, 10.43, 33.2], [-4.47, 9.16, 30.85], [-6.97, 0.45, 28.38], [-3.38, 1.09, 37.91], [-1.28, 10.43, 35.54], [-3.39, 1.09, 33.2], [-0.95, 9.6, 30.61], [-3.9, 0.71, 28.46], [-10.74, 2.13, 37.91], [-8.64, 1.09, 35.54], [-10.74, 2.13, 33.2], [-8.52, 0.82, 30.98], [-10.41, 1.23, 28.52], [-9.69, 9.39, 37.91], [-7.59, 8.35, 35.54], [-9.69, 9.4, 33.2], [-7.48, 8.21, 30.73], [-7.92, 8.33, 27.12]], "largest_force_eV_per_A": 0.043}, "notes_on_the_results": {"known_limit": "Against measurements of liquid metals on crystals with a gap, this method's works of separation did worse than predicting no change. They are those of ideal, clean faces, and can be many times the measured ones, above all on diamond, SiC and nitrides. ", "warnings": ["CaSb₂O₆'s bare levels, and so the dipole, are those of its partly filled plane, and may be far from a real surface's. So may the line-up, where the crystals hardly bond.", "The joined cell has rearranged, moving an atom of In in In by 2.9 Å, and another search could end elsewhere.", "The crystals have begun to react or mix, and the values include that. These atoms have lost at least half of their shortest bonds to their own crystal, and are bonded to the other: 1 O of CaSb₂O₆ (from Sb to In) and 2 In of In (from In to O).", "The calculated cell of In differs in shape from its measured one by over 5%, so the fit and the strains may not be the real crystal's.", "In the joined cell, through much of the slab of In, some distances between neighbours have changed by about 0.5 Å beyond any strain, so it may no longer have the structure that is named."]}, "run_times": ["structure search with the learned potential PET-MAD and D3 (212 atoms): 729 s on 16 vCPUs (AMD EPYC).", "r²SCAN+rVV10 potentials and edges of a bulk crystal in our DFT code (9 atoms): 4 s on 16 vCPUs (AMD EPYC).", "HSE06 band edges of a bulk crystal in our DFT code (9 atoms): 10 s on 16 vCPUs (AMD EPYC).", "r²SCAN+rVV10 relaxation of a slab in our DFT code, 3 runs (50 to 212 atoms): 34 to 3,456 s each on 16 vCPUs (Intel Xeon).", "r²SCAN+rVV10 single point of a slab in our DFT code (212 atoms): 505 s on 60 vCPUs (Intel Xeon).", "r²SCAN+rVV10 single point of a slab in our DFT code, 2 runs (50 to 162 atoms): 33 to 374 s each on 16 vCPUs (Intel Xeon)."]}